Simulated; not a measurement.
{"formula": "Sr3Pt4Ga2", "space_group": "C2/m", "property": "relaxed structure and formation energy", "method": {"name": "r²SCAN", "program": "our DFT code", "known_error": "On alloys and other crystals with few anions or none in our tests, it missed measured formation enthalpies by 0.05 eV per atom and volumes by 1.5% on average. Its competing phases and elements may have used any of our builds. Put on one zero, their energies agreed within 0.13 meV per atom in nine of ten, but about one magnetic run in fifty ended in another state."}, "notes": ["A learned potential took the relaxation's first steps, and DFT finished it. No distortion of lower symmetry was looked for, except any that an order of spins or orbitals brings, so the crystal may be unstable against one.", "The values with spin–orbit coupling rest on a further run, with no atom moved. All the others leave it out. In our tests on six compounds, our DFT code and VASP differed by 0.01 eV per atom on average in the coupling's effect on the formation energy.", "The hull is built from a list of measured and predicted phases of these elements, in the same method. Most of those were relaxed by a learned potential and then loosely by DFT, which in a few left the potential's cell as it was.", "In our tests the cohesive energies of 22 transition metals missed by 0.4 eV per atom on average, and a compound carries its elements' errors in proportion.", "The states at the Fermi level are averaged over about 0.1 eV.", "A label such as Sr1 counts that element's sites, in the structure's order.", "The formation energy is relative to fcc Sr (ferromagnetic in r²SCAN, unlike the real metal; the moments lower that metal by about 8 meV per Sr atom), fcc Pt and α-Ga."], "structure": {"cell": {"a": 11.259, "b": 4.39, "c": 8.708, "beta": 108.72}, "sites": [["Sr", "2a", 0, 0, 0], ["Sr", "4i", 0.3747, 0, 0.3018], ["Pt", "4i", 0.1048, 0, 0.4264], ["Pt", "4i", 0.2812, 0, 0.9231], ["Ga", "4i", 0.3244, 0, 0.6611]], "relaxed_in": "r²SCAN", "before_relaxation": {"source": "a calculated one from the Alexandria database", "space_group": "C2/m", "cell": {"a": 11.287, "b": 4.435, "c": 8.785, "beta": 108.59}, "sites": [["Sr", "2a", 0, 0, 0], ["Sr", "4i", 0.3742, 0, 0.3007], ["Pt", "4i", 0.102, 0, 0.4285], ["Pt", "4i", 0.2807, 0, 0.9234], ["Ga", "4i", 0.3236, 0, 0.66]]}}, "values": {"formation_energy_eV_per_atom": -0.9, "energy_above_hull_meV_per_atom": 46, "cohesive_energy_eV_per_atom": 4.65, "band_gap_eV": 0.0, "states_at_fermi_level_per_eV_per_atom": 0.34, "unenhanced_sommerfeld_coefficient_mJ_per_K2_per_mol_of_atoms": 0.81, "density_g_per_cm3": 9.64, "volume_Å3_per_atom": 22.65, "magnetic_order": "none", "formation_energy_with_spin_orbit_eV_per_atom": -0.855, "band_gap_with_spin_orbit_eV": 0.0, "states_at_fermi_level_with_spin_orbit_per_eV_per_atom": 0.36, "dimensions_of_bonding": 3, "is_polar": false, "nearest_neighbours_Å": {"Pt–Ga": 2.48, "Sr–Pt": 3.09}, "neighbours": {"Sr1": "8 Pt (4 at 3.21, 2 at 3.44 and 2 at 3.52 Å) and 4 Ga at 3.70 Å", "Sr2": "8 Pt at 3.09 to 3.54 Å, 4 Ga (2 at 3.23, 1 at 3.30 and 1 at 3.35 Å) and 1 Sr at 3.69 Å", "Pt1": "3 Ga (2 at 2.53 and 1 at 2.65 Å), 1 Pt at 3.03 Å and 6 Sr at 3.18 to 3.54 Å", "Pt2": "1 Ga at 2.48 Å, 2 Pt at 2.78 Å and 6 Sr at 3.09 to 3.44 Å", "Ga": "4 Pt (1 at 2.48, 2 at 2.53 and 1 at 2.65 Å), 6 Sr at 3.23 to 3.70 Å and 2 Ga at 3.53 Å"}, "lowest_mixture_of_other_formulas": [{"formula": "Sr2Pt2Ga", "space_group": "C2/c", "share_of_atoms": 0.667, "formation_energy_eV_per_atom": -0.946, "structure_is_by_analogy": true}, {"formula": "SrPt3Ga2", "space_group": "P6/mmm", "share_of_atoms": 0.267, "formation_energy_eV_per_atom": -0.947, "structure_is_by_analogy": true}, {"formula": "SrPt2", "space_group": "Fd-3m", "share_of_atoms": 0.067, "formation_energy_eV_per_atom": -0.946, "structure_is_from": "the Materials Project"}], "energy_above_that_mixture_meV_per_atom": 46}, "repeats": [{"of": "relaxation and ground state", "report": ["VASP relaxed Sr₃Pt₄Ga₂ again in r²SCAN, from our DFT code's structure but with its own starting spins, with VASP's own PAW files and energies of the elements. Our DFT code's values are in brackets.", "It has space group C2/m, with a = 11.229 Å (11.259 Å), b = 4.394 Å (4.390 Å), c = 8.700 Å (8.708 Å), β = 108.52° (108.72°), and no atom shifted by more than 0.018 Å within the cell.", "Formation energy: −0.904 eV per atom (−0.900).", "Volume: 22.61 Å³ per atom (22.65).", "Gap: 0.00 eV (0.00)."], "run_times": {"this_calculation": ["The learned potential PET-OMat, finite-difference Hessian to precondition DFT's relaxation (9 atoms): 8 s on 4 vCPUs (Intel Xeon)."]}}], "notes_on_the_results": {"notes": ["Another structure of this formula, one from Alexandria in space group C2/m too but with its atoms arranged differently, lies 17 meV per atom below the crystal. That structure has a formation energy of −0.917 eV per atom and 23.0 Å³ per atom, and is listed with 9 atoms in its primitive cell. On its own mesh of k-points, that structure's gap is zero in r²SCAN.", "No lower state came from starting with parallel spins."]}, "run_times": {"relaxation_and_ground_state": ["The learned potential PET-MAD, first guess at the structure, which DFT may not use (9 atoms): 11 s on 4 vCPUs (AMD EPYC).", "Our DFT code, r²SCAN single point, 2 runs (9 atoms): 17 s (180 k-points, light settings) and 18 s (50 k-points, spin-polarised) on 4 vCPUs (Intel Xeon).", "Our DFT code, r²SCAN single point, 3 runs (9 atoms): from 6 s (180 k-points, spin-polarised, light settings) to 22 s (480 k-points) on 16 vCPUs, summing to 38 s.", "Our DFT code, r²SCAN relaxation (9 atoms, 200 k-points, 6 steps): 10 s on 16 vCPUs (AMD EPYC).", "Our DFT code, r²SCAN single point with band energies (9 atoms, 240 k-points, bands at 264 k-points): 14 s on 16 vCPUs (Intel Xeon).", "Our DFT code, r²SCAN single point with density of states (9 atoms, 108 k-points, 864-point k-mesh for the density of states): 7 s on 16 vCPUs (AMD EPYC).", "Our DFT code, r²SCAN+SOC single point with density of states (9 atoms, 108 k-points, 864-point k-mesh for the density of states): 39 s on 16 vCPUs (AMD EPYC).", "Together these used 32 vCPU-minutes."]}}